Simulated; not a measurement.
{"step": "MoCl* + H* → Mo* + HCl*", "face": "β-Mo₂N(001)", "about": "Part of a network of reactions for the thermal atomic layer deposition of Mo2N on itself. The slab was cut from the crystal at rev-vdW-DF2's lattice (a = 4.244, c = 7.987 Å), and is 10.3 Å thick, with its lowest 67% of atoms held and Mo and N outermost. In rev-vdW-DF2 it had the lowest surface energy of 12 endings with the film's own formula, of 8 low-index faces that aren't polar, each in its smallest cell. In rev-vdW-DF2's tests of this slab with Cl, CO and an adatom, a finer k-mesh than the energies' moved an energy of adsorption by up to 0.03 eV (1.3%), a wider cell (where the site was the same) by 0.01 eV (0.4%), and more held layers by 0.01 eV (0.6%), where the percentages are of those energies' mean size. In rev-vdW-DF2 3.5% of the bulk crystal's phonon modes are imaginary, down to 125i cm⁻¹, so it may distort, though this slab didn't. By that functional's static energies this ending would take up more N wherever the film is stable, so a lone fragment here binds to a face that would probably be partly covered. Vibrations are taken on a rigid slab, so by the reduced mass the stretch of a bond to one of its N, other than H's, can be a quarter or more too low. The film is taken to be this form of the crystal, though it may grow in another, or be amorphous.", "method": "Plane-wave PAW DFT in our DFT code. rev-vdW-DF2 made the structures and vibrations, from starts that learned potentials proposed, and r²SCAN+rVV10, optB88-vdW and RPBE are single points on those structures. optB88-vdW is close kin to rev-vdW-DF2, so their agreement shows little, and RPBE has no dispersion, so it binds large fragments too weakly. A star marks what is adsorbed. Each fragment is alone in its cell on a clean face, where a film that grows is crowded and rough. Energies are electronic, with no zero-point energy unless they say so. The slab is Mo72N36, with its lowest 72 atoms held, in a cell of 1.08 nm² by 27.5 Å, with a dipole correction. Its k-mesh is 2×2 shifted for structures and 3×3 shifted for energies, which are extrapolated from a Gaussian smearing of 0.2 eV. Each energy had a search for lower electronic states. rev-vdW-DF2's also tested for a magnet, and the other methods have spin only where it found one. Wavenumbers are with the slab held still, so by the reduced mass the stretch of a bond to one of its atoms is too low, by up to about half where that atom is much the lighter. Reactants and products are each at their lowest found, and apart, from runs that aren't among those timed here. Atoms count as bonded within 1.22 times the sum of their covalent radii plus 0.1 Å, and hollows of different stacking aren't told apart.", "search": "The learned potential PET-MAD began 36 scans and 80 guesses with the bonds half made, and refined the lowest, which it also tried at 24 other places. Another learned potential climbed from 32 copies of the lowest tops. DFT tried 2 of the lowest paths, and a lower one may exist. Moves between sites and conformers are taken to be faster than the step. One calculator jumped between all these structures, which is the likely cause of any warning on its trajectory's energy.", "known_errors": ["Against 15 barriers of small molecules on Ru, Rh, Ir and NiAl, derived from measurements (three are those of functionals that match molecular beams, one of them RPBE), the mean absolute error was 0.41 eV (46% of the mean size) in rev-vdW-DF2, 0.50 (55%) in r²SCAN+rVV10, 0.35 (39%) in optB88-vdW and 0.16 (18%) in RPBE. On average rev-vdW-DF2 put the 7 from the gas 0.56 eV (77%) too low, the 5 splittings on the surface 0.29 eV (31%) too low and the 3 recombinations 0.28 eV (22%) too high. In rev-vdW-DF2, 29 differences between them of over 0.2 eV (0.87 on average) were 58% off, and 86% had the right sign. So rev-vdW-DF2 missed our pass mark (0.2 eV and 25%, with differences under 50% off and 85% right in sign). RPBE met it. Trends between faces are barely tested. No measured case had a halogen, a precursor or a large ligand, or was on Mo or a silicide.", "In all 26 whole reactions that were checked against tabulated enthalpies (of metal halides, carbonyls and RuO₄), all four methods put the way from the gaseous precursor to the film too far uphill, by a mean 1.6 to 1.9 eV a molecule (47% to 57% of the mean size). Their spread doesn't show this error, and how it's shared among the steps is unknown.", "A random 162 steps were searched again on PET-MAD alone, about three times as hard and from another seed. In rev-vdW-DF2 its top was over 0.1 eV lower (about 14% of a typical barrier) in 24, and that much higher in 11. Only 10 of the lower ones were converged saddles that lead to the products, and those were at most 0.5 eV lower.", "As a test of the program alone, VASP made r²SCAN+rVV10 single points on the same structures for 1099 steps of smaller fragments without spin. Its barriers differed from our DFT code's by a mean 0.004 eV (0.6% of their mean size), and by at most 0.03."], "outcome": "The top is a saddle that was converged on DFT's forces, with a negative curvature along its mode. DFT relaxations from its two sides gave the structures before and after it. Those could stop at 0.05 eV/Å, so either may be a shelf and no true minimum.", "top_above_the_reactants_eV": {"rev-vdW-DF2": 2.88, "r²SCAN+rVV10": 2.91, "optB88-vdW": 2.84, "RPBE": 2.95, "range": "0.11 eV, 4% of their mean size (0.07 eV without RPBE)"}, "reaction_energy_eV": {"rev-vdW-DF2": 2.43, "r²SCAN+rVV10": 2.64, "optB88-vdW": 2.38, "RPBE": 2.55, "range": "0.26 eV, 10% of their mean size (0.26 eV without RPBE)", "signs": "agree"}, "rates": {"about": "By transition-state theory, at kT/h over the highest in free energy of the top and the two sides, with no tunnelling, diffusion or count of equivalent paths. Where two fragments meet, a constant is per site, and is to be multiplied by both coverages. The adsorbate's atoms vibrate harmonically on a rigid slab, with imaginary modes and those under 50 cm⁻¹ raised to that, which understates the entropy of what is loosely bound.", "°C": [200, 300, 400], "forward": {"rev-vdW-DF2_zero_point_change_to_the_top_eV": 0.01, "rev-vdW-DF2_prefactor_over_the_top_at_300_°C_per_s": "5.3e+12", "log10_rate_constant_per_s": {"rev-vdW-DF2": [-18.1, -12.7, -8.9], "r²SCAN+rVV10": [-18.4, -12.9, -9.1], "optB88-vdW": [-17.6, -12.3, -8.6], "RPBE": [-18.8, -13.3, -9.4], "range": [1.2, 1.0, 0.8], "range_without_RPBE": [0.8, 0.6, 0.5]}}, "backward": {"rev-vdW-DF2_zero_point_change_to_the_top_eV": -0.04, "rev-vdW-DF2_prefactor_over_the_top_at_300_°C_per_s": "2.9e+11", "log10_rate_constant_per_s": {"rev-vdW-DF2": [7.1, 7.8, 8.3], "r²SCAN+rVV10": [9.0, 9.4, 9.7], "optB88-vdW": [7.1, 7.8, 8.3], "RPBE": [7.7, 8.3, 8.8], "range": [1.9, 1.6, 1.4], "range_without_RPBE": [1.9, 1.6, 1.4]}}}, "in_rev-vdW-DF2": {"apart": {"MoCl*": "Mo to 5 Mo", "H*": "H to 4 Mo", "Mo*": "Mo to 5 Mo", "HCl*": "Cl to 1 Mo"}, "along_the_path": {"before": {"eV_against_the_top_on_the_structures_mesh": -1.8, "parting_Mo1–Cl2_Å": 2.5, "forming_Cl2–H3_Å": 4.76, "bonded": "Mo to 3 Mo and 1 N; Cl to 1 Mo; H to 1 N"}, "top": {"eV_against_the_top_on_the_structures_mesh": 0.0, "parting_Mo1–Cl2_Å": 3.71, "forming_Cl2–H3_Å": 1.42, "bonded": "Mo to 3 Mo and 1 N; Cl to 1 Mo"}, "after": {"eV_against_the_top_on_the_structures_mesh": -0.01, "parting_Mo1–Cl2_Å": 3.77, "forming_Cl2–H3_Å": 1.33, "bonded": "Mo to 3 Mo and 1 N"}}, "at_the_top": {"bonds_to_the_slab_Å": {"Mo1–N(s)": [1.97], "Mo1–Mo(s)": [2.23, 2.85, 2.87], "Cl2–Mo(s)": [2.81]}, "own_bonds_Å": {"Cl2–H3": 1.42}, "bader_charge_e": 0.15, "bader_charges_e": {"Mo1": 0.26, "Cl2": -0.48, "H3": 0.37}, "work_function_eV": {"clean": 4.15, "with_it": 3.95}, "d_band_centre_of_the_bonded_atoms_when_clean_eV": -0.3, "largest_move_of_a_slab_atom_Å": 0.33, "wavenumbers_cm-1": "159i 51 65 80 166 268 458 491 1385", "structure_Å": "Mo1 0.00 0.00 1.46; Cl2 2.56 -2.51 2.42; H3 3.32 -3.28 1.51; Mo(s) -0.97 0.97 -0.29; N(s) 0.87 -0.86 -0.08; Mo(s) -0.91 -2.12 -0.21; Mo(s) 2.14 0.92 -0.21; Mo(s) 2.26 -2.24 -0.36"}}, "run_times": ["a search for a fragment's poses with the learned potential PET-MAD (110 atoms): 215 s on 16 vCPUs (Intel Xeon).", "a search for a step's saddles with the learned potential PET-MAD (111 atoms): 2,931 s on 16 vCPUs (AMD EPYC).", "rev-vdW-DF2 search for a saddle and its ends in our DFT code, with the learned potential PET-MAD choosing the steps, 2 runs (111 atoms): 426 to 1,478 s each on 16 vCPUs (AMD EPYC).", "rev-vdW-DF2 relaxation of a slab in our DFT code (108 atoms): 56 s on 16 vCPUs (AMD EPYC).", "rev-vdW-DF2 single point on a slab in our DFT code, with a search for lower electronic states, 3 runs (108 to 111 atoms): 31 to 1,487 s each on 16 vCPUs (AMD EPYC, Intel Xeon).", "r²SCAN+rVV10 single point on a slab in our DFT code, with a search for lower electronic states, 2 runs (108 to 111 atoms): 227 to 718 s each on 16 vCPUs (AMD EPYC, Intel Xeon).", "optB88-vdW single point on a slab in our DFT code, with a search for lower electronic states, 2 runs (108 to 111 atoms): 95 to 211 s each on 16 vCPUs (Intel Xeon).", "RPBE single point on a slab in our DFT code, with a search for lower electronic states, 2 runs (108 to 111 atoms): 53 to 122 s each on 16 vCPUs (AMD EPYC, Intel Xeon).", "searches for saddles and their ends with a learned potential, and not DFT (111 atoms): 18 s on one shared H100.", "rev-vdW-DF2 force constants of an adsorbate by finite differences in our DFT code (111 atoms): 416 s on 16 vCPUs (AMD EPYC)."]}